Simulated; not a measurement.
{"formula": "Tl2PaI2Cl4", "space_group": "C2/m", "property": "relaxed structure and formation energy", "method": {"name": "r²SCAN+rVV10", "program": "dft", "known_error": "On compounds of Pa to Cm in our tests, with or without rVV10, it missed over 50 measured formation enthalpies by 0.07 to 0.08 eV per atom and 147 volumes by 2.2% on average. Its competing phases and elements may have used any of our builds. Put on one zero, their energies agreed within 0.13 meV per atom in nine of ten, but about one magnetic run in fifty ended in another state."}, "notes": ["The values with spin–orbit coupling rest on a further run, with no atom moved and the spins started along c. All the others leave it out. With Pa to Cm we haven't tested the coupling's effect on the formation energy against measurement, and it can differ much between functionals and between programs.", "The hull is built from a list of measured and predicted phases of these elements, in the same method. Most of those were relaxed by a learned potential and then loosely by DFT, which in a few left the potential's cell as it was.", "In our tests the cohesive energies of Th to Cm missed by up to 1 eV per atom.", "Without spin–orbit coupling, which lowers free atoms of Tl, Pb, Bi and Po, the cohesive energy is too high.", "Our list of phases has no other structure of this formula, so none was compared.", "Few compounds of Pa have been made, so a missing competing phase is likelier than usual.", "A partly filled 5f shell has several states in r²SCAN, and a calculation can end in one that is up to 0.1 eV per atom above the lowest, with another gap and another ranking of the magnetic orders.", "The moments on protactinium are the spins alone, without the orbital moment, which opposes the spin and is usually as large or larger. The real moments on protactinium, and their order, may be quite different, or they may vanish.", "Protactinium has no stable isotope, so this crystal is radioactive.", "With spin–orbit coupling a gap in r²SCAN+rVV10 is usually too narrow, so it needn't be nearer the real one than the gap without.", "r²SCAN+rVV10 can choose the wrong magnetic order, or give one to a crystal that really has none."], "caution": "Some of these results are doubtful; see the notes after them.", "values": {"formation_energy_eV_per_atom": -1.536, "energy_above_hull_meV_per_atom": 61, "cohesive_energy_eV_per_atom": 3.73, "band_gap_eV": 1.15, "gap_is_direct": true, "least_direct_gap_eV": 1.15, "density_g_per_cm3": 5.28, "volume_Å3_per_atom": 36.19, "magnetic_order": "ferromagnetic", "kind_of_order_is_decided_in_this_method": false, "net_moment_μB_per_formula_unit": 1.0, "formation_energy_with_spin_orbit_eV_per_atom": -1.491, "band_gap_with_spin_orbit_eV": 0.97, "dimensions_of_bonding": 3, "is_polar": false, "nearest_neighbours_Å": {"Pa–Cl": 2.63, "Pa–I": 3.05, "Tl–Cl": 3.25}, "neighbours": {"Tl": "4 Cl (2 at 3.25 and 2 at 3.28 Å) and 1 I at 3.51 Å [2 more I at 3.75 Å]", "Pa": "4 Cl at 2.63 Å and 2 I at 3.05 Å [PaCl₄I₂ octahedron]", "I": "1 Pa at 3.05 Å and 1 Tl at 3.51 Å", "Cl": "1 Pa at 2.63 Å and 2 Tl at 3.25 and 3.28 Å"}, "lowest_mixture_of_other_formulas": [{"formula": "PaCl4", "space_group": "I4_1/amd", "share_of_atoms": 0.556, "formation_energy_eV_per_atom": -2.295, "structure_is_from": "the Materials Project"}, {"formula": "TlI", "space_group": "Cmcm", "share_of_atoms": 0.444, "formation_energy_eV_per_atom": -0.724, "structure_is_from": "the Materials Project"}], "energy_above_that_mixture_meV_per_atom": 61}, "structure": {"cell": {"a": 12.71, "b": 7.202, "c": 7.141, "beta": 94.74}, "sites": [["Tl", "4i", 0.3204, 0, 0.7673], ["Pa", "2a", 0, 0, 0], ["I", "4i", 0.1463, 0, 0.36], ["Cl", "8j", 0.1172, 0.2563, 0.8573]], "relaxed_in": "r²SCAN+rVV10", "before_relaxation": {"source": "a calculated one from the Alexandria database", "space_group": "C2/m", "cell": {"a": 13.597, "b": 7.321, "c": 7.759, "beta": 99.92}, "sites": [["Tl", "4i", 0.2878, 0, 0.7797], ["Pa", "2a", 0, 0, 0], ["I", "4i", 0.1536, 0, 0.3406], ["Cl", "8j", 0.1073, 0.2504, 0.8732]]}}, "notes_on_the_results": {"notes": ["DFT reaches this structure both by itself and after a learned potential has taken the relaxation's first steps. No distortion of lower symmetry was looked for, except any that an order of spins or orbitals brings, so the crystal may be unstable against one.", "The crystal's relaxation moved far from the starting structure.", "Through its 1 I and 4 Cl, Tl shares edges with 2 Tl and 1 Pa, and corners with 3 Pa. Through its 2 I and 4 Cl, Pa shares edges with 2 Tl, and corners with 6 Tl.", "The formation energy is relative to hcp Tl, tetragonal Pa, solid I₂ and Cl₂ molecules.", "The magnetic order is undecided, since the lowest states are too close to rank with confidence. The spins lie 7.1 Å or more apart and hardly couple, so they would be paramagnetic at all but the lowest temperatures.", "The band gap is direct, at Γ. Both edges of the gap belong to the majority spin. r²SCAN puts the filled 5f levels of protactinium too high and the empty ones too low, so the real gap may be much wider than r²SCAN's, as it was by 1.5 to 2 eV in our tests of three dioxides."]}, "run_times": {"relaxation_and_ground_state": ["The learned potential PET-MAD, first guess at the structure, which DFT may not use (9 atoms): 9 s on 4 vCPUs (AMD EPYC).", "r²SCAN+rVV10 single point, 10 runs: from 10 s (9 atoms, 24 k-points, light settings) to 23 s (18 atoms, 12 k-points, spin-polarised, light settings) on 4 vCPUs (Intel Xeon), summing to 2.8 min.", "r²SCAN+rVV10 single point, 8 runs (spin-polarised, light settings): from 6 s to 18 s (both of those: 18 atoms, 15 k-points) on 16 vCPUs, summing to 1.7 min.", "r²SCAN+rVV10 relaxation, 6 runs (spin-polarised): from 20 s (9 atoms, 36 k-points, 7 steps) to 60 s (18 atoms, 72 k-points, 2 steps) on 16 vCPUs (Intel Xeon), summing to 3.2 min.", "r²SCAN+rVV10 single point with band energies, 2 runs (9 atoms, 144 k-points, spin-polarised): 22 s (bands at 11 k-points) and 31 s (bands at 74 k-points) on 16 vCPUs (Intel Xeon).", "r²SCAN+rVV10 single point with band energies (9 atoms, 24 k-points, bands at 14 k-points, spin-polarised): 26 s on 4 vCPUs (Intel Xeon).", "r²SCAN+rVV10+SOC single point with band energies, 2 runs (9 atoms, 24 k-points): 26 s (with a search for the band edges over many further k-points) and 32 s (bands at 14 k-points) on 16 vCPUs (Intel Xeon).", "Together these used 2.0 vCPU-hours."]}}